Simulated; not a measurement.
{"formula": "NaRhZrO4", "space_group": "Imma", "property": "point defect", "of": {"defect": "interstitial H"}, "method": {"name": "HSE06 supercell at one k-point, with the atoms held where r²SCAN left them after a search in PBEsol, and corrected for its size", "program": "VASP 6.6.1, with our DFT code for the band gap and the permittivities, and pydefect 0.10.1 for the correction"}, "notes": ["Charges from +1 to −1 were calculated, in a supercell of 84 atoms whose images lie 10.7 Å apart. There, at one mean-value k-point, away from Γ, VASP relaxed 13 defect structures with PBEsol, and then, with r²SCAN, the best at each charge that the defect held. A relaxation stops, often at its first step in the second functional, once it is predicted to gain under 4 meV more in the first or 8 meV in the second, and that gain is counted. One that runs out of steps may have up to 50 meV left. The size correction (after Kumagai and Oba) uses a static permittivity of 17 to 20 by axis.", "Only its likeliest places were calculated, so a lower one may have been missed. Only the nearest neighbours are listed, so longer bonds may be left out.", "In such a compound of Rh, HSE06's gap may be too wide as well as too narrow, and the levels' depths err with it.", "The remaining notes are on the crystal's structure and ground state.", "In our tests on compounds of Rh, Ir, Pd, Pt or Au with oxygen or a halogen, the gap in r²SCAN was typically 30 to 50% narrower than HSE06's, which may itself be too wide."], "values": {"host_band_gap_eV": 3.08, "stable_charges": [1, 0, -1], "transition_levels": [{"charges": "+1/0", "above_valence_band_eV": 1.89, "below_conduction_band_eV": 1.19}, {"charges": "0/-1", "above_valence_band_eV": 2.22, "below_conduction_band_eV": 0.86}]}, "structure": {"cell": {"a": 6.469, "b": 6.528, "c": 8.451}, "sites": [["Na", "4e", 0, 0.25, 0.6178], ["Rh", "4c", 0.25, 0.25, 0.25], ["Zr", "4a", 0, 0, 0], ["O", "8h", 0, 0.0485, 0.2469], ["O", "8i", 0.2067, 0.25, 0.0043]], "relaxed_in": "r²SCAN", "starting_structure": "a calculated one from the Alexandria database"}, "ground_state": {"method": "r²SCAN", "program": "our DFT code", "energy_above_hull_meV_per_atom": 107, "magnetic_order": "none"}, "notes_on_the_results": {"notes": ["VASP then ran HSE06 on three of the defect's structures and on the perfect cell, with the atoms held. Those are the states that were stable in r²SCAN or might become so, and the hybrid hasn't tested any other charge. The valence-band top is the perfect cell's highest level, moved by r²SCAN's step from its k-point to the true top, and the gap of 3.1 eV is HSE06's by our DFT code.", "As the Fermi level rises through the gap, the defect's charge goes from +1 to 0, then −1. (+1/0) lies 1.89 eV above the valence-band top and 1.19 eV below the conduction-band bottom. (0/−1) lies 2.22 eV above the valence-band top and 0.86 eV below the conduction-band bottom.", "Counting from the valence-band top, the study from r²SCAN's energies, in the same gap, has (+1/0) at 1.94 eV; (0/−1) at 2.04 eV.", "At a charge of +1, it has 1 O at 0.97 Å, and one Na atom has moved 1.4 Å away from it. At a charge of 0, with one unpaired electron and 83% of the atoms' spin on one Rh, it has 1 O at 0.97 Å, and one Na atom has moved 1.3 Å away from it. At a charge of −1, it has 1 O at 1.07 Å, and 2 O atoms have moved 0.6 to 0.7 Å away from it."], "on_the_method": {"known_error": "This sort of defect wasn't checked systematically, but donors' levels deeper than 0.1 eV were 0.3 eV from measured ones on average, and anion vacancies' 0.5 eV."}}, "run_times": {"this_property": ["Our DFT code, r²SCAN single point (14 atoms, 4×4×4 k-mesh): 6 s on 4 vCPUs (Intel Xeon).", "Our DFT code, HSE06 single point with band energies (14 atoms, 4×4×4 k-mesh, bands at 4 k-points): 80 s on 16 vCPUs (Intel Xeon).", "Our DFT code, r²SCAN single point with band energies (14 atoms, 5×5×5 k-mesh, bands at 4 k-points): 10 s on 4 vCPUs (Intel Xeon).", "Our DFT code, r²SCAN DFPT Γ-point phonons, permittivity and Born charges with their ground state (14 atoms, 96 k-points, further k-points of its own for the field's response): 65 s on 16 vCPUs (Intel Xeon).", "pydefect, finite-size charge corrections, 15 runs: 2 to 3 s each on 4 vCPUs (AMD EPYC), summing to 42 s.", "Its runs, timed or not, include those on the perfect crystal, and the semilocal search for the defect's structures."]}}